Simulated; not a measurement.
{"material": "amorphous SiO₂/largely crystalline HfO₂ with an oxide layer of 50% In and 50% Li, at 3.6×10¹⁴ cations/cm²", "family": "thinner and thicker dipole layers between amorphous silica and largely crystalline hafnia", "design": {"dopant": "Li", "codopant": "In", "share": 50, "cations": 4}, "added_cations_1e14_per_cm2": {"In": 1.81, "Li": 1.81}, "method": "Learned potentials made this structure. NEP89 quenched the two films, and PET-MAD relaxed them, and then, with every mass set to 25 u, melted the middle of the stack at 5000 K, held it at 3200 K for 4.5 ps, cooled it to 1400 K in 9 ps and then to 100 K, and relaxed it. r²SCAN at 500 eV (PAW, Γ point, dipole correction) then relaxed it for up to 12 steps, towards 0.12 eV/Å. Atoms tagged 0 stayed where the potentials put them, and those tagged 2 moved as one body. The undoped stacks' and crystalline oxides' values were calculated beforehand in the DFT code, with the same PAW files. A threshold shift is the vacuum step of a blank, which is the same stack with a layer of HfO₂, less this stack's. The blank's layer has as many cations as this one. What HSE06 adds to the blank is taken from a blank with eight. No cell was tested for whether bonds still join the silica to the hafnia.", "check_against_measurements": "At this dose the method failed its check. With La, Al and Y, mean shifts from the blank were 0.165 V off, where predicting no shift gives 0.166, though the three came out in the measured order. From the stack with no layer, which wasn't the check's zero, they were 0.05 V off. The measured values were interpolated or scaled from other doses, and the other elements and quantities are unchecked at this one. No measured shift was compared for In. No measured shift was compared for Li.", "limits": "There is no silicon channel, gate metal or fixed charge, and the layer was put at the interface by hand. The potentials have no explicit long-range electrostatics. PET-MAD's energies favour large dipoles more than r²SCAN's do, so it probably exaggerates differences between layers. The slab's free faces can set its gap. The melt's height is fixed by an assumed volume for each oxide, which the added thickness mostly repeats.", "note": "This is one small glass. Its step scatters from glass to glass by 0.6 to 1.2 V, depending on the layer, so only the mean of many is a prediction. A state's shares are as the DFT code divides it among the atoms, and another division would give other shares.", "zero_of_the_shifts": "The blank only adds HfO₂ to HfO₂, which should shift nothing, yet its vacuum step lies 0.21 ± 0.05 V from that of the stack with no layer, for an unknown cause. So the zero of these shifts is unsure by about that much, and those from the blank were mostly more negative than the measured ones.", "threshold_shift_of_all_cells_V": {"mean": -0.477, "standard_error": 0.083, "cells": 128, "mean_from_the_stack_with_no_layer": -0.264}, "r2SCAN": {"vacuum_step_hafnia_less_silica_eV": 0.074, "slab_gap_eV": 2.902, "highest_filled_state_shares": {"O": 0.95, "Si": 0.0, "Hf": 0.05, "In": 0.0, "Li": 0.0}, "lowest_empty_state_shares": {"O": 0.49, "Si": 0.01, "Hf": 0.12, "In": 0.38, "Li": 0.0}, "threshold_shift_V": -1.263, "largest_force_left_eV_per_angstrom": 0.099, "dopants": {"In": {"effective_coordination_number": 4.63, "oxygen_bond_angstrom": 2.12, "share_of_its_oxygens_on_Si": 0.3, "share_of_its_oxygens_on_Hf": 0.9}, "Li": {"effective_coordination_number": 3.52, "oxygen_bond_angstrom": 2.057, "share_of_its_oxygens_on_Si": 0.12, "share_of_its_oxygens_on_Hf": 1.0}}, "Si_O_Si_bridges": 43, "oxygens_on_one_Si": 11, "O_O_bonds": 0}, "structure_from_the_learned_potentials": {"cell_angstrom": [10.5, 10.5, 28.0], "elements": "O O Si O O O O O O O Si O O O Si Si O O Si Si O O Si Si O O Si O Si Si O Si Si Si Si Si O Si Si O Si O Si O O O O O Si O O O O O O Si O O O O O O O Si O O Si O O O O O O Hf Hf Hf O O O Hf O O O O O Hf O O O Hf Hf Hf O O O Hf O O O O O Hf O O O O O O O Hf O O O O Hf O Hf O O Hf Hf O O O Hf O O O O O Hf O Hf Hf Hf Hf O Hf O O O Hf O Hf In In O O Li O O Li", "tags": "10100010110100101111011010000011100011111111101011110000100000100001011122112221211122111112122221211212212122121111121221112222222111121112222111111111", "positions_angstrom": [[8.692, 8.792, 10.304], [10.096, 2.97, 6.348], [2.096, 10.325, 11.273], [10.276, 7.886, 8.471], [8.275, 9.634, 7.827], [0.673, 5.413, 7.589], [8.514, 4.976, 10.551], [6.567, 9.819, 5.682], [0.921, 6.258, 9.984], [7.61, 2.118, 13.073], [7.968, 6.648, 6.696], [7.74, 0.386, 15.741], [10.433, 0.871, 7.892], [6.603, 4.826, 8.689], [6.184, 7.006, 12.427], [10.237, 1.318, 6.337], [10.468, 2.715, 13.724], [6.578, 2.052, 17.554], [7.713, 1.956, 11.472], [1.425, 5.684, 11.426], [8.426, 7.992, 5.841], [3.431, 0.656, 10.824], [6.544, 0.585, 16.839], [3.906, 7.888, 8.247], [0.399, 6.531, 12.491], [9.047, 0.356, 5.713], [1.273, 0.52, 8.723], [5.052, 3.951, 6.867], [8.095, 9.594, 6.215], [8.754, 8.41, 8.779], [4.683, 3.965, 13.409], [3.56, 7.799, 11.267], [3.268, 2.114, 10.072], [2.573, 0.771, 6.183], [4.541, 2.48, 7.318], [5.128, 10.182, 6.348], [2.48, 8.878, 11.874], [1.189, 1.618, 13.636], [8.15, 9.425, 11.67], [7.224, 8.228, 12.262], [6.948, 4.708, 10.277], [4.762, 7.75, 12.328], [3.264, 3.604, 12.821], [3.311, 3.237, 11.223], [2.082, 4.767, 12.893], [2.347, 10.496, 7.619], [10.184, 9.095, 16.993], [4.578, 6.407, 8.098], [9.653, 3.834, 10.354], [0.437, 4.26, 11.269], [6.23, 5.778, 11.306], [9.176, 2.375, 10.921], [7.896, 7.128, 8.266], [5.435, 1.147, 7.03], [3.135, 2.264, 6.522], [9.962, 4.317, 7.31], [7.454, 0.356, 11.253], [4.354, 2.448, 8.924], [2.32, 7.533, 8.008], [6.473, 6.124, 6.339], [8.878, 5.3, 6.586], [1.109, 0.936, 5.502], [4.059, 8.332, 9.809], [0.96, 6.769, 8.483], [9.624, 3.639, 8.757], [4.681, 8.892, 7.233], [5.628, 5.337, 7.49], [1.812, 1.957, 9.347], [3.78, 10.468, 5.424], [9.366, 9.577, 12.733], [2.61, 2.376, 13.711], [1.15, 10.024, 9.976], [5.546, 5.664, 20.566], [6.801, 2.162, 22.147], [7.028, 6.619, 15.856], [0.002, 4.803, 13.713], [8.269, 5.666, 20.752], [5.546, 2.162, 20.565], [5.509, 0.413, 22.522], [2.048, 5.246, 18.762], [5.507, 7.419, 22.521], [4.14, 7.465, 18.98], [4.017, 0.234, 18.959], [1.401, 8.478, 14.81], [0.254, 3.914, 22.514], [9.385, 7.414, 21.04], [1.13, 6.702, 17.776], [9.332, 7.416, 18.935], [6.386, 5.009, 17.088], [8.759, 1.804, 14.835], [8.617, 9.203, 18.419], [6.803, 9.161, 22.147], [8.695, 5.377, 16.502], [3.021, 2.165, 20.761], [5.549, 9.159, 20.564], [9.383, 3.914, 21.039], [0.255, 0.414, 22.514], [6.752, 9.972, 18.081], [8.271, 9.163, 20.753], [3.984, 4.201, 18.972], [7.484, 3.211, 15.3], [4.133, 7.417, 21.052], [1.226, 0.682, 12.322], [7.95, 7.412, 22.57], [2.695, 3.914, 22.574], [3.325, 5.559, 17.065], [5.507, 3.916, 22.522], [0.684, 0.697, 14.866], [7.948, 3.914, 22.566], [1.546, 9.163, 22.147], [5.38, 7.367, 16.722], [0.253, 7.414, 22.514], [9.524, 2.402, 16.616], [1.307, 3.637, 18.213], [4.981, 5.805, 18.22], [2.888, 8.911, 16.945], [0.051, 2.137, 18.411], [0.297, 5.658, 20.558], [5.109, 0.06, 16.346], [1.547, 5.662, 22.146], [6.802, 5.664, 22.147], [8.645, 4.807, 13.411], [0.619, 5.929, 15.253], [7.922, 7.904, 16.998], [9.384, 0.415, 21.041], [3.018, 9.167, 20.761], [2.694, 0.415, 22.576], [3.019, 5.666, 20.76], [0.294, 2.162, 20.559], [7.95, 0.413, 22.569], [4.135, 0.415, 21.052], [9.354, 0.493, 18.94], [10.331, 8.078, 13.671], [9.848, 6.932, 16.866], [4.715, 9.241, 17.894], [4.135, 3.917, 21.05], [1.396, 0.742, 17.862], [1.3, 10.003, 16.372], [8.978, 7.436, 14.836], [0.296, 9.159, 20.559], [8.267, 2.163, 20.753], [1.548, 2.164, 22.146], [2.693, 7.414, 22.574], [7.91, 3.62, 17.31], [2.404, 7.013, 16.011], [6.692, 4.084, 13.545], [6.352, 6.309, 13.896], [2.939, 6.327, 11.254], [4.932, 2.038, 18.703], [9.13, 3.662, 18.888], [6.691, 3.149, 10.875], [2.093, 9.963, 19.187]]}, "structure_after_r2SCAN": {"cell_angstrom": [10.5, 10.5, 28.0], "elements": "O O Si O O O O O O O Si O O O Si Si O O Si Si O O Si Si O O Si O Si Si O Si Si Si Si Si O Si Si O Si O Si O O O O O Si O O O O O O Si O O O O O O O Si O O Si O O O O O O Hf Hf Hf O O O Hf O O O O O Hf O O O Hf Hf Hf O O O Hf O O O O O Hf O O O O O O O Hf O O O O Hf O Hf O O Hf Hf O O O Hf O O O O O Hf O Hf Hf Hf Hf O Hf O O O Hf O Hf In In O O Li O O Li", "tags": "10100010110100101111011010000011100011111111101011110000100000100001011122112221211122111112122221211212212122121111121221112222222111121112222111111111", "positions_angstrom": [[8.664, 8.792, 10.302], [10.096, 2.97, 6.348], [2.078, 10.322, 11.269], [10.276, 7.886, 8.471], [8.275, 9.634, 7.827], [0.673, 5.413, 7.589], [8.513, 5.001, 10.526], [6.567, 9.819, 5.682], [0.946, 6.272, 9.986], [7.561, 2.064, 13.045], [7.968, 6.648, 6.696], [7.528, 0.361, 15.75], [10.433, 0.871, 7.892], [6.603, 4.826, 8.689], [6.16, 7.042, 12.454], [10.237, 1.318, 6.337], [10.408, 2.74, 13.742], [6.338, 1.979, 17.532], [7.673, 1.96, 11.446], [1.438, 5.647, 11.423], [8.426, 7.992, 5.841], [3.421, 0.627, 10.81], [6.308, 0.497, 16.845], [3.906, 7.888, 8.247], [0.461, 6.534, 12.479], [9.047, 0.356, 5.713], [1.273, 0.52, 8.723], [5.052, 3.951, 6.867], [8.095, 9.594, 6.215], [8.754, 8.41, 8.779], [4.64, 3.953, 13.42], [3.539, 7.775, 11.265], [3.27, 2.099, 10.078], [2.573, 0.771, 6.183], [4.541, 2.48, 7.318], [5.128, 10.182, 6.348], [2.418, 8.844, 11.851], [1.099, 1.623, 13.639], [8.085, 9.476, 11.64], [7.165, 8.283, 12.247], [6.943, 4.744, 10.288], [4.724, 7.763, 12.34], [3.218, 3.569, 12.845], [3.31, 3.2, 11.24], [2.044, 4.73, 12.881], [2.347, 10.496, 7.619], [10.1, 9.023, 16.952], [4.578, 6.407, 8.098], [9.635, 3.84, 10.352], [0.442, 4.249, 11.213], [6.234, 5.826, 11.314], [9.138, 2.388, 10.908], [7.896, 7.128, 8.266], [5.435, 1.147, 7.03], [3.135, 2.264, 6.522], [9.962, 4.317, 7.31], [7.374, 0.379, 11.146], [4.354, 2.448, 8.924], [2.32, 7.533, 8.008], [6.473, 6.124, 6.339], [8.878, 5.3, 6.586], [1.109, 0.936, 5.502], [4.051, 8.326, 9.812], [0.96, 6.769, 8.483], [9.624, 3.639, 8.757], [4.681, 8.892, 7.233], [5.628, 5.337, 7.49], [1.817, 1.952, 9.34], [3.78, 10.468, 5.424], [9.284, 9.712, 12.695], [2.55, 2.338, 13.717], [1.134, 10.024, 9.968], [5.16, 5.593, 20.579], [6.415, 2.091, 22.16], [6.724, 6.546, 15.968], [-0.08, 4.864, 13.734], [7.883, 5.595, 20.766], [5.161, 2.092, 20.578], [5.123, 0.342, 22.535], [1.754, 5.215, 18.763], [5.121, 7.348, 22.535], [3.777, 7.368, 19.021], [3.717, 0.213, 18.984], [1.463, 8.456, 14.78], [-0.132, 3.844, 22.527], [9.0, 7.343, 21.053], [0.876, 6.703, 17.797], [8.923, 7.357, 18.867], [6.139, 4.93, 17.217], [8.626, 1.727, 14.848], [8.446, 9.136, 18.264], [6.417, 9.09, 22.16], [8.419, 5.378, 16.457], [2.636, 2.094, 20.774], [5.164, 9.088, 20.577], [8.998, 3.843, 21.052], [-0.131, 0.343, 22.528], [6.552, 9.876, 18.086], [7.885, 9.092, 20.766], [3.656, 4.105, 19.0], [7.337, 3.154, 15.266], [3.747, 7.346, 21.065], [1.198, 0.656, 12.325], [7.565, 7.342, 22.583], [2.31, 3.844, 22.587], [3.113, 5.49, 17.124], [5.122, 3.846, 22.535], [0.573, 0.64, 14.818], [7.562, 3.843, 22.579], [1.16, 9.092, 22.16], [5.205, 7.317, 16.944], [-0.132, 7.343, 22.528], [9.315, 2.338, 16.623], [0.969, 3.624, 18.236], [4.723, 5.704, 18.363], [2.684, 8.878, 17.089], [-0.228, 2.071, 18.448], [-0.089, 5.587, 20.571], [4.87, -0.064, 16.414], [1.161, 5.591, 22.159], [6.417, 5.593, 22.16], [8.57, 4.784, 13.347], [0.577, 5.67, 15.409], [7.833, 7.967, 16.608], [8.998, 0.344, 21.054], [2.633, 9.096, 20.774], [2.309, 0.344, 22.59], [2.634, 5.595, 20.773], [-0.092, 2.091, 20.572], [7.564, 0.342, 22.582], [3.749, 0.344, 21.066], [9.086, 0.415, 18.932], [10.511, 8.259, 13.453], [9.707, 6.867, 16.666], [4.506, 9.186, 18.077], [3.75, 3.846, 21.063], [1.145, 0.708, 17.875], [1.195, 9.987, 16.385], [9.354, 7.386, 14.606], [-0.09, 9.089, 20.572], [7.881, 2.092, 20.766], [1.162, 2.093, 22.159], [2.308, 7.344, 22.588], [7.66, 3.555, 17.286], [2.266, 6.996, 16.104], [6.655, 4.062, 13.512], [6.302, 6.349, 13.931], [2.962, 6.286, 11.245], [4.618, 1.997, 18.702], [8.799, 3.573, 18.898], [6.668, 3.194, 10.886], [1.73, 9.789, 19.172]]}, "run_times": ["melt and quench of 2 cells with the learned potential PET-MAD, 64 runs (152 atoms): 3,425 to 6,943 s each on 4 vCPUs (AMD EPYC, Intel Xeon).", "r²SCAN relaxation, 128 runs (152 atoms): 103 to 882 s each on 16 vCPUs (AMD EPYC, Intel Xeon).", "HSE06 single point, 4 runs (152 atoms): 341 to 690 s each on 16 vCPUs (AMD EPYC, Intel Xeon)."]}